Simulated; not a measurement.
{"step": "CH3C(CH)C(CH)CH3* + O* → CH3C(C)C(CH)CH3* + OH*", "face": "Ru(10-11)", "about": "Part of a network of reactions for the thermal atomic layer deposition of Ru on itself. The slab was cut from the crystal at rev-vdW-DF2's lattice (a = 2.711, c = 4.276 Å), and is 6.5 Å thick, with its lowest 50% of atoms held. In rev-vdW-DF2 its surface energy is 10% above that of the lowest face that was tried, (0001). In rev-vdW-DF2's tests of this slab with Cl, CO and an adatom, a finer k-mesh than the energies' moved an energy of adsorption by up to 0.02 eV (1.0%), a wider cell (where the site was the same) by 0.008 eV (0.4%), and more held layers by 0.09 eV (4.8%), where the percentages are of those energies' mean size.", "method": "Plane-wave PAW DFT in our DFT code. rev-vdW-DF2 made the structures and vibrations, from starts that learned potentials proposed, and r²SCAN+rVV10, optB88-vdW and RPBE are single points on those structures. optB88-vdW is close kin to rev-vdW-DF2, so their agreement shows little, and RPBE has no dispersion, so it binds large fragments too weakly. A star marks what is adsorbed. Each fragment is alone in its cell on a clean face, where a film that grows is crowded and rough. Energies are electronic, with no zero-point energy unless they say so. The slab is Ru56, with its lowest 28 atoms held, in a cell of 0.93 nm² by 25 Å, with a dipole correction. Its k-mesh is 2×2 shifted for structures and 3×3 for energies, which are extrapolated from a Gaussian smearing of 0.2 eV. Each energy had a search for lower electronic states. rev-vdW-DF2's also tested for a magnet, and the other methods have spin only where it found one. Wavenumbers are with the slab held still, so by the reduced mass the stretch of a bond to one of its atoms is too low, by up to about half where that atom is much the lighter. Reactants and products are each at their lowest found, and apart, from runs that aren't among those timed here. Atoms count as bonded within 1.22 times the sum of their covalent radii plus 0.1 Å, and hollows of different stacking aren't told apart.", "search": "The learned potential PET-MAD began 18 scans and 40 guesses with the bonds half made, and refined the lowest, which it also tried at 24 other places. Another learned potential climbed from 32 copies of the lowest tops. DFT tried 2 of the lowest paths, and a lower one may exist. Moves between sites and conformers are taken to be faster than the step. One calculator jumped between all these structures, which is the likely cause of any warning on its trajectory's energy.", "known_errors": ["Against 15 barriers of small molecules on Ru, Rh, Ir and NiAl, derived from measurements (three are those of functionals that match molecular beams, one of them RPBE), the mean absolute error was 0.41 eV (46% of the mean size) in rev-vdW-DF2, 0.50 (55%) in r²SCAN+rVV10, 0.35 (39%) in optB88-vdW and 0.16 (18%) in RPBE. On average rev-vdW-DF2 put the 7 from the gas 0.56 eV (77%) too low, the 5 splittings on the surface 0.29 eV (31%) too low and the 3 recombinations 0.28 eV (22%) too high. In rev-vdW-DF2, 29 differences between them of over 0.2 eV (0.87 on average) were 58% off, and 86% had the right sign. So rev-vdW-DF2 missed our pass mark (0.2 eV and 25%, with differences under 50% off and 85% right in sign). RPBE met it. Trends between faces are barely tested. No measured case had a halogen, a precursor or a large ligand, or was on Mo or a silicide.", "A random 162 steps were searched again on PET-MAD alone, about three times as hard and from another seed. In rev-vdW-DF2 its top was over 0.1 eV lower (about 14% of a typical barrier) in 24, and that much higher in 11. Only 10 of the lower ones were converged saddles that lead to the products, and those were at most 0.5 eV lower.", "As a test of the program alone, VASP made r²SCAN+rVV10 single points on the same structures for 1099 steps of smaller fragments without spin. Its barriers differed from our DFT code's by a mean 0.004 eV (0.6% of their mean size), and by at most 0.03."], "outcome": "The top is a saddle that was converged on DFT's forces, with a negative curvature along its mode. DFT relaxations from its two sides gave the structures before and after it. Those could stop at 0.05 eV/Å, so either may be a shelf and no true minimum.", "top_above_the_reactants_eV": {"rev-vdW-DF2": 1.26, "r²SCAN+rVV10": 1.38, "optB88-vdW": 1.26, "RPBE": 1.19, "range": "0.19 eV, 15% of their mean size (0.12 eV without RPBE)"}, "reaction_energy_eV": {"rev-vdW-DF2": -0.06, "r²SCAN+rVV10": -0.09, "optB88-vdW": -0.04, "RPBE": -0.06, "range": "0.05 eV, of values near zero (0.05 eV without RPBE)", "signs": "agree"}, "rates": {"about": "By transition-state theory, at kT/h over the highest in free energy of the top and the two sides, with no tunnelling, diffusion or count of equivalent paths. Where two fragments meet, a constant is per site, and is to be multiplied by both coverages. The adsorbate's atoms vibrate harmonically on a rigid slab, with imaginary modes and those under 50 cm⁻¹ raised to that, which understates the entropy of what is loosely bound.", "°C": [200, 300, 400], "forward": {"rev-vdW-DF2_zero_point_change_to_the_top_eV": -0.14, "rev-vdW-DF2_prefactor_over_the_top_at_300_°C_per_s": "1.7e+13", "log10_rate_constant_per_s": {"rev-vdW-DF2": [1.2, 3.4, 4.9], "r²SCAN+rVV10": [-0.1, 2.3, 4.0], "optB88-vdW": [1.2, 3.3, 4.9], "RPBE": [1.9, 3.9, 5.4], "range": [2.0, 1.6, 1.4], "range_without_RPBE": [1.3, 1.1, 0.9]}}, "backward": {"rev-vdW-DF2_zero_point_change_to_the_top_eV": -0.15, "rev-vdW-DF2_prefactor_over_the_top_at_300_°C_per_s": "5.9e+12", "log10_rate_constant_per_s": {"rev-vdW-DF2": [0.3, 2.5, 4.0], "r²SCAN+rVV10": [-1.3, 1.1, 2.9], "optB88-vdW": [0.5, 2.7, 4.2], "RPBE": [1.0, 3.0, 4.5], "range": [2.3, 1.9, 1.6], "range_without_RPBE": [1.8, 1.6, 1.3]}}}, "in_rev-vdW-DF2": {"apart": {"CH3C(CH)C(CH)CH3*": "C to 3 Ru (×2); C to 1 Ru (×2); H to 1 Ru", "O*": "O to 3 Ru", "CH3C(C)C(CH)CH3*": "C to 4 Ru; C to 1 Ru (×2); C to 3 Ru", "OH*": "O to 3 Ru"}, "along_the_path": {"before": {"eV_against_the_top_on_the_structures_mesh": -1.02, "parting_C1–H2_Å": 1.15, "forming_H2–O15_Å": 3.69, "bonded": "C to 3 Ru (×2); C to 1 Ru (×2); O to 3 Ru"}, "top": {"eV_against_the_top_on_the_structures_mesh": 0.0, "parting_C1–H2_Å": 1.31, "forming_H2–O15_Å": 1.41, "bonded": "C to 3 Ru (×2); C to 1 Ru (×2); O to 2 Ru"}, "after": {"eV_against_the_top_on_the_structures_mesh": -0.78, "parting_C1–H2_Å": 2.23, "forming_H2–O15_Å": 0.98, "bonded": "C to 3 Ru (×2); C to 1 Ru (×2); O to 2 Ru"}}, "at_the_top": {"bonds_to_the_slab_Å": {"C1–Ru(s)": [2.06, 2.08, 2.15], "C3–Ru(s)": [2.28], "C8–Ru(s)": [2.42], "C9–Ru(s)": [2.07, 2.12, 2.22], "O15–Ru(s)": [1.97, 1.99]}, "own_bonds_Å": {"C1–H2": 1.31, "C1–C3": 1.45, "C3–C4": 1.5, "C3–C8": 1.46, "C8–C9": 1.44, "C9–H10": 1.15, "C8–C11": 1.5}, "bader_charge_e": -1.43, "bader_charges_e": {"C1": -0.58, "C3": -0.06, "C4": 0.03, "C8": -0.04, "C9": -0.41, "C11": 0.03, "O15": -0.89}, "work_function_eV": {"clean": 5.2, "with_it": 4.34}, "d_band_centre_of_the_bonded_atoms_when_clean_eV": -1.38, "largest_move_of_a_slab_atom_Å": 0.11, "wavenumbers_cm-1": "1296i 86 101 124 179 210 228 269 280 296 334 348 417 472 505 518 526 543 569 671 731 831 938 958 975 991 1038 1085 1118 1228 1294 1301 1347 1356 1413 1422 1427 1435 2503 2910 2921 2980 2986 3016 3026", "structure_Å": "C1 0.00 0.00 1.19; H2 -1.27 -0.16 1.46; C3 1.00 0.48 2.12; C4 1.58 -0.39 3.21; H5 1.46 -1.45 2.96; H6 2.64 -0.18 3.38; H7 1.05 -0.20 4.17; C8 1.07 1.93 2.19; C9 0.16 2.61 1.30; H10 -0.37 3.52 1.75; C11 1.74 2.62 3.35; H12 1.73 3.71 3.21; H13 1.22 2.38 4.29; H14 2.78 2.29 3.45; O15 -2.68 -0.02 1.42; Ru(s) -0.43 -1.39 -0.28; Ru(s) -0.45 1.41 -0.27; Ru(s) 1.83 -0.01 0.06; Ru(s) 1.86 2.73 0.05; Ru(s) -0.43 4.09 -0.24; Ru(s) -3.09 1.40 0.09; Ru(s) -3.09 -1.42 0.09"}}, "run_times": ["a search for a fragment's poses with the learned potential PET-MAD (70 atoms): 675 s on 16 vCPUs (Intel Xeon).", "a search for a step's saddles with the learned potential PET-MAD (71 atoms): 2,637 s on 16 vCPUs (Intel Xeon).", "rev-vdW-DF2 search for a saddle and its ends in our DFT code, with the learned potential PET-MAD choosing the steps (71 atoms): 535 s on 16 vCPUs (AMD EPYC).", "rev-vdW-DF2 relaxation of a slab in our DFT code (56 atoms): 27 s on 16 vCPUs (AMD EPYC).", "rev-vdW-DF2 single point on a slab in our DFT code, with a search for lower electronic states, 3 runs (56 to 71 atoms): 19 to 1,085 s each on 16 vCPUs (AMD EPYC, Intel Xeon).", "r²SCAN+rVV10 single point on a slab in our DFT code, with a search for lower electronic states, 2 runs (56 to 71 atoms): 107 to 279 s each on 16 vCPUs (AMD EPYC, Intel Xeon).", "optB88-vdW single point on a slab in our DFT code, with a search for lower electronic states, 2 runs (56 to 71 atoms): 51 to 68 s each on 16 vCPUs (AMD EPYC, Intel Xeon).", "RPBE single point on a slab in our DFT code, with a search for lower electronic states, 2 runs (56 to 71 atoms): 29 to 38 s each on 16 vCPUs (AMD EPYC).", "searches for saddles and their ends with a learned potential, and not DFT (71 atoms): 21 s on one shared H100.", "rev-vdW-DF2 force constants of an adsorbate by finite differences in our DFT code, 3 runs (71 atoms): 496 to 1,821 s each on 16 vCPUs (AMD EPYC, Intel Xeon)."]}